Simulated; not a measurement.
{"formula": "Gd2Mn2O7", "space_group": "Fd-3m", "property": "effective masses", "method": {"name": "r²SCAN+U without spin–orbit coupling or phonons, as the bare bands' conductivity masses, averaged over each edge's carriers at 300 K", "program": "The DFT code and BoltzTraP2 26.3.1", "known_error": "We have no test on magnets, whose masses depend strongly on the functional and the U."}, "notes": ["The distance to the next band is the least at one k-point, among the states within 0.1 eV of the edge.", "A density-of-states mass is that of one band with both spins which would hold as many carriers.", "Spin–orbit coupling on its heavy atoms can change the masses markedly.", "The moments are held in their order, which a real crystal may have lost at 300 K. Another order, even of nearly the same energy, can halve or double a heavy mass.", "These masses can depend strongly on the U, and with the same U two codes differed by a quarter in one of our tests. Real carriers in such a crystal may hop as small polarons, which are left out.", "The remaining notes are on the crystal's structure and ground state.", "In our tests on oxides, the gap in r²SCAN with a U missed measured ones by 0.5 eV on average, and was about as often too wide as too narrow.", "r²SCAN+U can choose the wrong magnetic order, or give one to a crystal that really has none."], "caution": "Some of these results are doubtful; see the notes after them.", "structure": {"origin_choice": 2, "cell": {"a": 10.007}, "sites": [["Gd", "16c", 0, 0, 0], ["Mn", "16d", 0.5, 0.5, 0.5], ["O", "8a", 0.125, 0.125, 0.125], ["O", "48f", 0.4236, 0.125, 0.125]], "relaxed_in": "r²SCAN+U (U = 1.7 eV on Mn)", "starting_structure": "a guess, made by putting other elements into another crystal's structure, and relaxing or resizing it with learned potentials"}, "values": {"electron_mass_mₑ": 0.88, "electron_density_of_states_mass_mₑ": 0.87, "effective_density_of_conduction_states_at_300_K_per_cm3": 2e+19, "conduction_bottom_at": "Γ", "distance_to_the_next_conduction_band_of_its_spin_eV": 0.0, "distance_to_the_conduction_bottom_of_the_other_spin_eV": 1.5, "hole_mass_mₑ": 1.8, "hole_density_of_states_mass_mₑ": 3.3, "effective_density_of_valence_states_at_300_K_per_cm3": 1.5e+20, "valence_top_at": "X", "distance_to_the_next_valence_band_of_its_spin_eV": 0.0, "distance_to_the_valence_top_of_the_other_spin_eV": 0.25}, "ground_state": {"method": "r²SCAN+U", "program": "dft", "energy_above_hull_meV_per_atom": 0, "magnetic_order": "ferromagnetic"}, "notes_on_the_results": {"notes": ["Two bands of one spin meet at the conduction bottom, to within 5 meV.", "Two bands of one spin meet at the valence top, to within 5 meV.", "HSE06 puts the valence top at Γ, so the holes' masses may differ from these.", "The gap of these bands, 1.37 eV, is well under HSE06's, 2.41, but HSE06 can overstate the gaps of such compounds, so either may be the nearer.", "The remaining notes are on the crystal's structure and ground state.", "The gap depends on the magnetic order: on the k-points of the final runs in r²SCAN+U, an order with opposed spins at +6.5 meV per Gd or Mn atom has a gap about 0.4 eV wider than the given order's."]}, "run_times": {"this_property": ["r²SCAN+U single point with band energies, 8 runs (22 atoms, 6×6×6 k-mesh, spin-polarised): from 12 s (bands at 16 k-points) to 91 s (bands at 92 k-points) on 16 vCPUs, summing to 5.5 min.", "BoltzTraP2, band interpolation and Boltzmann transport (22 atoms, 11 bands, 134 irreducible k-points): 9 s on 4 vCPUs (AMD EPYC).", "Together these used 89 vCPU-minutes."]}}